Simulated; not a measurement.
{"formula": "C17H17NO4Zn", "space_group": "C2", "property": "point defect", "of": {"defect": "S on O's site", "site": ["O", "4c", 0.207, 0.3258, 0.3283]}, "method": {"name": "HSE06 supercell at one k-point, with the atoms held where r²SCAN+rVV10 left them after a search in PBEsol, and corrected for its size", "program": "VASP 6.6.1, with our DFT code for the band gap and the permittivities, and pydefect 0.10.1 for the correction"}, "notes": ["Charges from +2 to −2 were calculated, in a supercell of 160 atoms whose images lie 9.7 Å apart. There, at one mean-value k-point, away from Γ, VASP relaxed 16 defect structures with PBEsol, and then, with r²SCAN+rVV10, the best at each charge that the defect held. A relaxation stops, often at its first step in the second functional, once it is predicted to gain under 4 meV more in the first or 8 meV in the second, and that gain is counted. One that runs out of steps may have up to 50 meV left. The size correction (after Kumagai and Oba) uses a static permittivity of 3.2 to 3.5 by axis. Of three sites it is on the one that is lowest at a charge of 0, by 0.07 and 0.14 eV in PBEsol. Its other charges were started only there, and on another site its levels may differ. Of the four sites that O has, only three were calculated.", "An electron that might trap itself beside it wasn't sought.", "The remaining notes are on the crystal's structure and ground state.", "The gap in r²SCAN+rVV10 is typically 20 to 30% too narrow, by our tests."], "caution": "Some of these results are doubtful; see the notes after them.", "values": {"stable_charges": null, "transition_levels": null}, "structure": {"cell": {"a": 32.761, "b": 6.404, "c": 7.316, "beta": 90.54}, "sites": [["N", "4c", 0.1713, -0.0063, 0.1531], ["H", "4c", -0.0089, 0.7253, 0.2815], ["H", "4c", 0.0201, 0.0431, 0.1388], ["H", "4c", 0.0181, 0.3895, 0.7997], ["H", "4c", 0.0361, 0.064, 0.634], ["H", "4c", 0.038, 0.46, 0.4181], ["H", "4c", 0.072, 0.5922, 0.9595], ["H", "4c", 0.0937, 0.0997, 0.1354], ["H", "4c", 0.1065, 0.9314, 0.6452], ["H", "4c", 0.1123, 0.515, 0.4131], ["H", "4c", 0.1435, 0.4611, 0.9633], ["H", "4c", 0.1456, 0.813, 0.9369], ["H", "4c", 0.1568, 0.1338, 0.1605], ["H", "4c", 0.1623, 0.9002, 0.422], ["H", "4c", 0.17, 0.6964, 0.2669], ["H", "4c", 0.1818, 0.0299, 0.695], ["H", "4c", 0.1941, 0.2114, 0.8677], ["H", "4c", 0.2026, 0.5557, 0.514], ["Zn", "4c", 0.2328, 0.0557, 0.2352], ["C", "4c", 0.0239, 0.7485, 0.279], ["C", "4c", 0.0401, 0.927, 0.1997], ["C", "4c", 0.0494, 0.3346, 0.7994], ["C", "4c", 0.0501, 0.6005, 0.3557], ["C", "4c", 0.0593, 0.1509, 0.7083], ["C", "4c", 0.0821, 0.9585, 0.198], ["C", "4c", 0.0796, 0.4479, 0.8897], ["C", "4c", 0.0921, 0.6313, 0.3529], ["C", "4c", 0.0992, 0.0775, 0.7128], ["C", "4c", 0.1085, 0.8112, 0.2742], ["C", "4c", 0.1196, 0.3744, 0.8926], ["C", "4c", 0.1297, 0.187, 0.8067], ["C", "4c", 0.1541, 0.8453, 0.2847], ["C", "4c", 0.1716, 0.0945, 0.8252], ["C", "4c", 0.1718, 0.9145, 0.9654], ["C", "4c", 0.2106, 0.7873, 0.9394], ["C", "4c", 0.2212, 0.4267, 0.4618], ["O", "4c", 0.207, 0.3258, 0.3283], ["O", "4c", 0.2103, 0.6599, 0.8086], ["O", "4c", 0.2409, 0.8207, 0.0415], ["O", "4c", 0.2451, 0.8898, 0.4597]], "relaxed_in": "r²SCAN+rVV10", "starting_structure": "a measured one from the Crystallography Open Database"}, "ground_state": {"method": "r²SCAN+rVV10", "program": "our DFT code", "energy_above_hull_meV_per_atom": 150, "magnetic_order": "none"}, "notes_on_the_results": {"notes": ["VASP then ran HSE06 on three of the defect's structures and on the perfect cell, with the atoms held. Those are the states that were stable in r²SCAN or might become so, and the hybrid hasn't tested any other charge. The valence-band top is the perfect cell's highest level, moved by r²SCAN's step from its k-point to the true top, and the gap of 5.1 eV is HSE06's by our DFT code.", "Its levels in HSE06 aren't settled, since not every run finished soundly.", "Counting from the valence-band top, the study from r²SCAN+rVV10's energies, in the same gap, has no level in the gap.", "These further numbers aren't settled. By HSE06's own states, at +1 and 0, the charge is 0 throughout the gap.", "The remaining notes are on the crystal's structure and ground state.", "Its volume ends 6% smaller than in the measured structure from which it began. The calculation leaves out thermal and zero-point expansion."], "on_the_method": {"known_error": "This sort of defect wasn't checked systematically, but donors' levels deeper than 0.1 eV were 0.3 eV from measured ones on average, and anion vacancies' 0.5 eV."}}, "run_times": {"this_property": ["Our DFT code, r²SCAN single point, 2 runs (80 atoms): 13 s (20 k-points) and 25 s (60 k-points) on 16 vCPUs (AMD EPYC).", "Our DFT code, r²SCAN single point with band energies, 3 runs (80 atoms): from 18 s (20 k-points, bands at 10 k-points) to 29 s (20 k-points, bands at 37 k-points) on 16 vCPUs, summing to 71 s.", "Our DFT code, HSE06 single point with band energies (80 atoms, 9 k-points, bands at 2 k-points): 5.7 min on 16 vCPUs (Intel Xeon).", "Our DFT code, r²SCAN DFPT Γ-point phonons, permittivity and Born charges with their ground state (80 atoms, 20 k-points, further k-points of its own for the field's response): 20 min on 16 vCPUs (Intel Xeon).", "pydefect, finite-size charge corrections, 14 runs: 2 to 4 s each on 4 vCPUs (AMD EPYC), summing to 44 s.", "Its runs, timed or not, include those on the perfect crystal, and the semilocal search for the defect's structures."]}}